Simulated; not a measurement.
{"formula": "Pd2ZrSe3", "space_group": "P2_1/m", "property": "orbital make-up of the electronic states", "method": {"name": "r²SCAN+rVV10, with Löwdin's projections of the states", "program": "our DFT code", "known_error": "In our tests on 61 crystals, our DFT code and VASP agreed within 0.05 eV on a centre and 1 point on a share nine times in ten, but another choice of orbitals often changes a share by 10 to 60% of itself, and typically moves a centre by 0.1 eV, or by 0.3 for an early metal's d and 0.7 for a metal's p."}, "notes": ["Our DFT code projects the states on free atoms' orbitals, made orthogonal by Löwdin's method, and our own script averages over energy, so counts and shares are approximate.", "A shell's centre is the mean energy of the middle 80% of its filled states, over all its element's atoms, and its marks are the means around their 10% and 90% points. Its count includes its share of the bonds, so a formally empty shell has one too.", "Energies are from the Fermi level, and states are counted down to −12 eV, or −17 for Zr 4d and Se 4p. A shell may have gaps between its marks, so its centre is a mean and needn't be a level. Weight in a distant band can pull a mark far out, and the centre too.", "Densities of states are of both spins, and are converged to about 5%, except beside narrow peaks and in dips. Those at the Fermi level are averaged over about 0.1 eV, so beside a steep edge they take in its tail.", "The rest of the states lies in shells that aren't named, such as most elements' outer s, or in no orbital, as between the atoms. Most metals' empty p shells aren't projected on, so their neighbours' counts and shares take in part of that weight.", "These states are calculated without spin–orbit coupling, which would split Se 4p."], "structure": {"cell": {"a": 6.89, "b": 3.859, "c": 9.899, "beta": 96}, "sites": [["Pd", "2e", 0.0796, 0.25, 0.4179], ["Pd", "2e", 0.5856, 0.25, 0.085], ["Zr", "2e", 0.2124, 0.25, 0.7073], ["Se", "2e", 0.5754, 0.25, 0.8203], ["Se", "2e", 0.7094, 0.25, 0.4867], ["Se", "2e", 0.9616, 0.25, 0.1621]], "relaxed_in": "r²SCAN+rVV10", "starting_structure": "a calculated one from the Alexandria database"}, "values": {"filled_shells": {"Pd 4d": {"electrons_per_atom": 9.1, "centre_eV": -2.89, "lower_mark_eV": -4.9, "upper_mark_eV": -0.8}, "Zr 4d": {"electrons_per_atom": 2.9, "centre_eV": -2.77, "lower_mark_eV": null, "upper_mark_eV": -0.6}, "Se 4p": {"electrons_per_atom": 4.4, "centre_eV": -3.27, "lower_mark_eV": -5.3, "upper_mark_eV": -0.6}}, "states_at_the_fermi_level_per_eV_per_atom": 0.63, "mean_states_per_eV_per_atom_in_ranges_from_the_fermi_level": {"−1.5 to 0 eV": 0.85, "−0.3 to 0 eV": 0.79, "0 to 0.3 eV": 0.57, "0 to 1.5 eV": 0.23}, "shares_at_the_fermi_level_percent": {"Se 4p": 49, "Pd 4d": 39, "Zr 4d": 9, "the rest": 4}, "states_at_the_fermi_level_per_eV_per_atom_of_its_element": {"Pd 4d": 0.73, "Zr 4d": 0.33, "Se 4p": 0.62}}, "ground_state": {"method": "r²SCAN+rVV10", "program": "our DFT code", "energy_above_hull_meV_per_atom": 149, "magnetic_order": "none"}, "notes_on_the_results": {"notes": ["Part of Zr 4d lies far down, among the s bands, which pull its lower mark down to −8.1 eV, so that isn't given as a value.", "Within 1.5 eV of the Fermi level the density of states, per eV and atom and averaged over about 0.1 eV, is highest (1.00) at −0.80 eV. Within 1.5 eV of the Fermi level it is lowest (0.030) at +1.25 eV."]}, "run_times": {"this_property": ["Our DFT code, r²SCAN+rVV10 single point with density of states (12 atoms, 180 k-points, 1,190-point k-mesh for the density of states): 75 s on 16 vCPUs (Intel Xeon)."]}}